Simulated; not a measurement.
{"formula": "Ca2Al3O5(OH)3", "space_group": "Cmce", "property": "orbital make-up of the electronic states", "method": {"name": "r²SCAN, with Löwdin's projections of the states", "program": "our DFT code", "known_error": "In our tests on 61 crystals, our DFT code and VASP agreed within 0.05 eV on a centre and 1 point on a share nine times in ten, but another choice of orbitals often changes a share by 10 to 60% of itself, and typically moves a centre by 0.1 eV, or by 0.3 for an early metal's d and 0.7 for a metal's p."}, "notes": ["Our DFT code projects the states on free atoms' orbitals, made orthogonal by Löwdin's method, and our own script averages over energy, so counts and shares are approximate.", "A shell's centre is the mean energy of the middle 80% of its filled states, over all its element's atoms, and its marks are the means around their 10% and 90% points. Its count includes its share of the bonds, so a formally empty shell has one too.", "What a shell has below the lowest energy that is counted, as in the 2s bands of N, O and F, is left out, so its count can be short.", "Energies are from the valence-band top, and states are counted down to −12 eV. A shell may have gaps between its marks, so its centre is a mean and needn't be a level. Weight in a distant band can pull a mark far out, and the centre too.", "The shares of the highest filled and the lowest empty state are means over any states that are degenerate with them. Those within 0.3 eV can differ, since a flatter band nearby can outweigh that state.", "The empty d shell of Ca is projected on for the shares, and not for the counts.", "The d shell of Ca is wide enough to take in part of the neighbours' states, so its weight in the filled states can be too high.", "The remaining notes are on the crystal's structure and ground state.", "The gap in r²SCAN is typically 20 to 30% too narrow, by our tests."], "caution": "Some of these results are doubtful; see the notes after them.", "values": {"filled_shells": {"Al 3p": {"electrons_per_atom": 0.7, "centre_eV": -2.84, "lower_mark_eV": -4.9, "upper_mark_eV": -1.3}, "O 2p": {"electrons_per_atom": 5.2, "centre_eV": -1.96, "lower_mark_eV": -4.8, "upper_mark_eV": -0.4}, "H 1s": {"electrons_per_atom": 0.3, "centre_eV": -5.29, "lower_mark_eV": -5.9, "upper_mark_eV": -3.7}}, "shares_within_0.3_eV_of_the_valence_band_top_percent": {"O 2p": 95, "Ca 3d": 2, "Al 3p": 1, "the rest": 2}, "shares_within_0.3_eV_of_the_conduction_band_bottom_percent": {"H 1s": 6, "O 2p": 4, "Al 3p": 1, "Ca 3d": 1, "the rest": 88}, "shares_of_the_highest_filled_state_percent": {"O 2p": 97, "Ca 3d": 1, "Al 3p": 1, "the rest": 1}, "shares_of_the_lowest_empty_state_percent": {"H 1s": 6, "O 2p": 1, "Ca 3d": 1, "the rest": 91}}, "structure": {"cell": {"a": 12.811, "b": 8.846, "c": 12.391}, "sites": [["Ca", "8d", 0.1417, 0, 0], ["Ca", "8f", 0, 0.2135, 0.3499], ["Al", "8e", 0.25, 0.1125, 0.25], ["Al", "16g", 0.1228, 0.1355, 0.6295], ["O", "8f", 0, 0.0334, 0.8888], ["O", "8f", 0, 0.0514, 0.6458], ["O", "16g", 0.1301, 0.2228, 0.4982], ["O", "16g", 0.1382, 0.2217, 0.225], ["O", "16g", 0.221, 0.0046, 0.3668], ["H", "8f", 0, 0.0131, 0.1813], ["H", "16g", 0.1729, 0.1582, 0.4514]], "relaxed_in": "r²SCAN", "starting_structure": "a calculated one from the Materials Project"}, "ground_state": {"method": "r²SCAN", "program": "our DFT code", "energy_above_hull_meV_per_atom": 0, "magnetic_order": "none"}, "notes_on_the_results": {"notes": ["The rest of the states lies in shells that aren't named, such as most elements' outer s, or in no orbital, as between the atoms. At the conduction-band bottom it is so large that the named shells are a poor description. Most metals' empty p shells aren't projected on, so their neighbours' counts and shares take in part of that weight."]}, "run_times": {"this_property": ["Our DFT code, r²SCAN single point with density of states, 2 runs (64 atoms, 48 k-points, 320-point k-mesh for the density of states): 88 s to 1.7 min each on 16 vCPUs (AMD EPYC).", "Of these, the runs added for the analysis of the shells (methods run: r²SCAN) used 27 vCPU-minutes.", "Of these, the runs added for the analysis of the band edges (methods run: r²SCAN) used 23 vCPU-minutes.", "A calculation may also rest on runs that weren't added for it."]}}